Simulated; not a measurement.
{"film": "W", "face": "W(110)", "precursor": "WF6", "co_reactants": ["N2H4"], "about": "A calculated cycle of thermal atomic layer deposition (ALD), in growth on one face of the film itself, so it says nothing of nucleation on another material. Its values are calculated, and use a measurement only where they say so. The precursor and the process may never have been tried, and volatility wasn't calculated. * marks an adsorbed species, (g) a gas and (s) a solid. Formulas show which atoms are joined, and no multiple bonds.", "caveat": "In rev-vdW-DF2's tests of this slab with Cl, CO and an adatom, a finer k-mesh than the energies' moved an energy of adsorption by up to 0.04 eV (2.1%), a wider cell (where the site was the same) by 0.010 eV (0.5%), and more held layers by 0.02 eV (0.8%), where the percentages are of those energies' mean size.", "series": ["Thermal ALD on W(110) with N2H4, in which the metal's precursor changes", "Thermal ALD on W(110) from WF6, in which the co-reactant changes", "Thermal ALD from WF6 and N2H4, in which the film or its face changes"], "conditions": "WF6 at 10 Pa for 2 s, then N2H4 at 100 Pa for 10 s, each followed by 5 s in vacuum.", "method": {"slab": "The slab was cut from the crystal at rev-vdW-DF2's lattice (a = 3.172 Å), and is 6.7 Å thick, with its lowest 50% of atoms held.", "dft": "Plane-wave PAW DFT in our DFT code. Each adsorbed fragment and each step was calculated alone on a slab about 11 to 14 Å wide. Learned potentials proposed poses and paths, and rev-vdW-DF2 gave the structures and the adsorbates' harmonic vibrations. r²SCAN+rVV10, optB88-vdW and RPBE are single points on those. optB88-vdW is close kin to rev-vdW-DF2, so their agreement shows little. RPBE has no dispersion, and can leave a molecule unbound on those structures, which acts as a false barrier to its landing, so its kinetics means little for bulky precursors.", "network": "The steps were listed by rule: the loss of each ligand, the scissions of small fragments, chosen transfers of H and of ligands, and the ways to volatile products. A step outside that list may be faster. A metal complex or silane that any of our cycles doses is taken only in the pose in which it lands, even where a step makes it on the face. Some have a form that is lower by 0.2 to about 2 eV, so such a step can be far too slow.", "rates": "Harmonic transition-state theory, on the adsorbates' own modes less a saddle's lowest, with those under 50 cm⁻¹ raised to that, and ideal gases with their full entropy. There's no tunnelling, and equivalent paths count once. Diffusion and a molecule's landing in its adsorbed state are assumed to have no barrier. An atom joins or leaves a solid, with no barrier, as a bare adatom. On a flat face a lone one usually lies well above the solid, so the last ligand may leave more easily at a real step or island. A metal atom can also do so with one of the face's O, as at a kink, and in a further run with one halogen. Either can give etching, which may or may not be real. Where DFT's layers of a compound film's own elements, or of Al or Zn, gather into islands, atoms also pass straight between those and the solids, which can speed etching as well as growth, though a step's values are a lone adatom's. Other atoms first have to leave theirs.", "simulation": "Our own mean-field rate equations, with 15 sites a nm² and nothing fitted to measurements, ran from the clean face for up to 100 cycles. Residues can go on building up for thousands, so even a growth that isn't marked as still changing may later fall, or stop. By-products never return, one with a metal, Si or B but no C or H leaves no faster than its vapour pressure in that functional allows (where it isn't also a reactant, and the calculated solids and 100 Pa of O2 can make it up; RPBE's is often many powers of ten above the others', and can give false etching), and the face keeps its structure. In a cycle, residues stay on top and block the face, and a solid that their chemical potentials favour is only noted. The precursor was also run by itself, on the steps that all its cycles on this face share, and once more with its metal's carbides, nitrides, oxides and phosphides free to grow and one atomic layer of the film within reach. Any carbon of its own can also become graphite, with no barrier, in a third such run, and in no other. In those three its own O, and its N except on a nitride, are crowded as its other fragments are. No other solid has a surface of its own, so the model can miss the growth of an oxide that ends a real window. The cycles ended sooner only where they repeated exactly, or were very slow to integrate. Any others are marked as still changing if their deposit varied by over 5% plus 0.005 atoms a nm² in the last 30, unless they swing. A swing's mean can depend on the time steps. Bare foreign adatoms that are under 1e-20 a site name no solid, unless the face also holds islands of them, or bare carbon chains.", "crowding": "A fragment's binding weakens as in DFT's layers of it, or of one with the same two or more atoms other than H, and steeply beyond the densest, which a small cell can make too sharp for a large ligand. Any other, and NH3, is raised by the layer's spreading pressure times its van der Waals footprint, and if it's volatile by at most its binding. Any attraction in DFT's layers is left out, unless single atoms gather into islands. A gas with a calculated vapour pressure counts as volatile above 1e-4 Pa, a sharp switch that can itself start or stop the growth. Only this cycle's own layers lend their curves, so another cycle on this face may crowd the same fragment differently. A molecule that may lie on top of the layer takes almost no room, so one that evaporates slowly can pile up past a layer. A metal complex's saddle is raised as its reactants are, and any other by the mean of its two sides. There are no hydrogen bonds between unlike species, so NH3 and H2O are hindered too much. In 5678 of our rev-vdW-DF2 calculations of a fragment or a saddle in a layer of another, made after this rule was chosen, the mean rise was 0.52 eV, and 0.80 eV by this rule, whose mean error was 0.50 eV (77% of the rises' mean size). 40% of those layers were of O, CO, Cl or F, and 75% on pure metals. A full layer can jam, since a step's products need their whole size in it, which can give a false lack of growth. Growth can be very sensitive to those sizes: making one residue 7% smaller cut one cycle's a hundredfold, and giving fragments that differ only in H their own sizes, in place of one, moved some onsets by over 200 K, in several functionals alike. The model also assumes that H crowds only H, that bare metal atoms crowd only each other, that a co-reactant's own O, N, halogen, Si, B, Al or Zn species crowd only each other (but for O beside a halide or oxide precursor), and that all the rest crowd each other. In DFT's layers those groups do crowd each other. The assumption stands in for a real layer's defects and for reactions on top of it, so the groups' amounts can add up to more than a real face holds. One further run has a single group."}, "checks_against_measurements": ["This model missed our pass mark against published processes (70% of each outcome right, and temperatures within 50 K, better than guessing their median and 75% in order). So did an earlier version, whose cases guided its changes. It ran at its own doses, on flat faces, and is fitted to no case, but wasn't built blind to any. Growth counted, self-limited or not, at any temperature that the paper tried, unless one foreign solid stayed favoured. The figures are rev-vdW-DF2's. Its new cases are too few for a pass. Of 6 processes that grew the metal, it grew it in 3, but all of those are just old cases with one more dose. In 6 that grew an oxide or a nitride, it grew no metal, but nothing else either. For 7 precursors, its temperatures of decomposition were a mean 219 K from the published ones (42% of the absolute temperature; +162 K with its sign), or 120 K (23%; +40 K) if their carbon can become graphite, against 85 K for guessing their median. Many of the published ones are only upper bounds, and one is disputed. On the old cases, which are no test of the changes, it grew the metal in 19 of the 24 that did (RPBE in 4, and rev-vdW-DF2 in 2 if every adsorbate crowds every other), and wrongly in 3 of the 11 that didn't. It was off by 78 K (16%; +58 K) in 18 lowest reported temperatures of growth, against 47 K for guessing, and by 267 K (50%; +255 K) in 8 of decomposition, or 126 K (24%; +37 K) with graphite, against 86 K. Temperatures outside 50 to 650 °C count as those ends, and without graphite 9 of the 15 precursors didn't decompose below 650 °C. Most of the processes that grew the metal burn the ligands of Ru, Rh or Ir, and none confirms the model's growth from a chloride, or of a silicide or an aluminide.", "The model also missed our pass mark on published processes for Co, Cu, Ni, Pt, W and four nitrides, with no silicide or aluminide among them. They were listed beforehand, but the model was then changed after runs on closely related cycles, and a few weren't calculated. In rev-vdW-DF2 it grew the metal in 13 of 15 that did (7 if every adsorbate crowds every other, and 4 in RPBE), though two of those were only a Cu precursor's own decomposition. The count stayed at 13 until more of nitrogen's steps were added, which made it 14, but that came after these results had been seen, so the gain is no test. It grew the metal in just 2 of 12 more that had been set aside as poorer tests. It grew a conducting nitride in 2 of 10 that did, and only from 450 °C. Of 28 that gave an oxide, another nitride or nothing, it wrongly grew the conductor in 11 (4 with that crowding), and nothing in 14. With O₂ or O₃ as the only co-reactant, all 12 processes of Co, Cu, Ni and W really gave oxides, but it gave the metal in 7. It was off by a mean 122 K (23% of the absolute temperature; +89 K with its sign) in 11 lowest reported temperatures of growth, most of all on the nitrides, against 79 K for guessing their median. In 11 temperatures of decomposition, many only bounds and none on Cu or Ni, it was off by 264 K (51%; +264 K), or 135 K (26%; +84 K) with graphite, against 66 K. Those figures count as 650 °C the 2 that didn't grow below that, and the 7 that didn't decompose (1 with graphite).", "Against the tabulated enthalpies of 26 whole reactions of 12 precursors (halides, carbonyls and RuO₄), for each molecule of precursor, the mean absolute error was 1.57 eV (47% of the mean size) in rev-vdW-DF2, 1.59 (47%) in r²SCAN+rVV10, 1.94 (57%) in optB88-vdW and 1.76 (52%) in RPBE. Every one was too far uphill in every method, so the methods' spread doesn't show this error. VASP repeated three of them in all but RPBE, and was a further 0.05 to 0.36 eV uphill (2% to 13% of the error). In rev-vdW-DF2, 93 differences between them of over 0.3 eV (5.1 on average) were 15% off, and 95% had the right sign. So rev-vdW-DF2 missed our pass mark (0.5 eV and 15%). For 3 that burn two precursors' ligands, the mean absolute error was 5.53 eV (8.9% of the mean size) in rev-vdW-DF2, 4.46 (7.1%) in r²SCAN+rVV10, 5.67 (9.1%) in optB88-vdW and 4.88 (7.8%) in RPBE. So rev-vdW-DF2 missed our pass mark (the same).", "Against 15 barriers of small molecules on Ru, Rh, Ir and NiAl, derived from measurements (three are those of functionals that match molecular beams, one of them RPBE), the mean absolute error was 0.41 eV (46% of the mean size) in rev-vdW-DF2, 0.50 (55%) in r²SCAN+rVV10, 0.35 (39%) in optB88-vdW and 0.16 (18%) in RPBE. On average rev-vdW-DF2 put the 7 from the gas 0.56 eV (77%) too low, the 5 splittings on the surface 0.29 eV (31%) too low and the 3 recombinations 0.28 eV (22%) too high. In rev-vdW-DF2, 29 differences between them of over 0.2 eV (0.87 on average) were 58% off, and 86% had the right sign. So rev-vdW-DF2 missed our pass mark (0.2 eV and 25%, with differences under 50% off and 85% right in sign). RPBE met it. Trends between faces are barely tested. No measured case had a halogen, a precursor or a large ligand, or was on Mo or a silicide.", "Against 9 binding energies of H, O and small molecules on Ru, Rh and Ir, derived from measurements, the mean absolute error was 0.33 eV (29% of the mean size) in rev-vdW-DF2, 0.49 (43%) in r²SCAN+rVV10, 0.33 (29%) in optB88-vdW and 0.29 (25%) in RPBE. In rev-vdW-DF2, all of them were too strong. RPBE's error is mostly that of NH₃ and two alkanes, which it binds too weakly or not at all. In rev-vdW-DF2, 7 differences between them of over 0.2 eV (0.61 on average) were 25% off, and 100% had the right sign. So rev-vdW-DF2 missed our pass mark (0.2 eV and 25%, with differences under 50% off and 85% right in sign). Trends between faces are barely tested. No measured case had a halogen, a precursor or a large ligand, or was on Mo or a compound."], "this_network": {"fragments": 22, "steps": {"with a saddle": 28, "with an estimated top": 3, "dropped, since a fragment of theirs falls apart by itself": 1}, "layers": 6}, "how_steps_are_given": "Each functional's list is the reaction energy and the barrier (electronic, in eV), and log10 of the rate constant per second at 200, 300 and 400 °C. All are for the bare face, and count from reactants that lie apart, so crowding changes them. A rate is the constant times each reactant's coverage, and a landing's is for one site at its dose's pressure. The bonds and the prefactor are rev-vdW-DF2's, and the prefactor goes with the electronic barrier at 300 °C. The lists of fastest steps rank only scissions, chosen transfers and desorption, and not additions or most other reverse steps, which may be faster.", "cycle": {"simulation": "rev-vdW-DF2's at 375 °C", "outcome": "self-limited growth", "its last cycle's balance for each W atom, to two figures, without traces but with side reactions, which an endless supply of gas can make huge": "1.2 WF6(g) + 47 N2H4(g) → W(s) + 0.16 WF5(g) + 90 H2(g) + 47 N2(g) + 6.2 HF(g)", "route": "One closed route along that cycle's net flows, for one unit of W. Others run beside it, so its net reaction needn't be the balance.", "net": {"reaction": "WF6(g) + 3/2 N2H4(g) → W(s) + 3/2 N2(g) + 6 HF(g)", "electronic energy, and free energy at 200, 300 and 400 °C with each gas at 1 bar, in eV": {"rev-vdW-DF2": [2.44, -1.27, -1.97, -2.67], "r²SCAN+rVV10": [2.84, -0.87, -1.57, -2.27], "optB88-vdW": [2.73, -0.98, -1.68, -2.38], "RPBE": [1.88, -1.83, -2.53, -3.23]}, "agreement": "The functionals agree on the sign at 300 °C, where they differ by up to 0.96 eV, or 50% of its mean size.", "by_other_methods": {"about": "Enthalpy at 298 K, partly from measurement. The gases and the solid's free atoms are in each method, in Gaussians, with rev-vdW-DF2's vibrations. The atoms condense by their elements' measured enthalpies of sublimation (CRC Handbook, 2000), and a compound forms from its elements in rev-vdW-DF2. It has no spin–orbit coupling, whose lowering of a heavy atom would put deposition further downhill. No rate or simulation uses it. Against the tabulated enthalpies of 12 reductions of gaseous halides and oxides by H₂, the mean absolute error was 0.46 eV (20% of the mean size) in ωB97M-V, 0.55 (23%) in ωB97M(2) and 0.35 (15%) in CCSD(T). So ωB97M-V missed our pass mark (0.5 eV and 15%). On the 26 reactions by which the slabs' methods were checked, the mean absolute error was 0.72 eV (21% of the mean size) in ωB97M-V, 0.85 (25%) in ωB97M(2) and 0.32 (9.4%) in CCSD(T). On the 3 that burn ligands, the mean absolute error was 1.68 eV (2.7% of the mean size) in ωB97M-V, 1.68 (2.7%) in ωB97M(2) and 0.32 (2.1%) in CCSD(T) (on the 1 that gave a value). No scored case had Rh or Ir.", "enthalpy_at_25_°C_eV": {"CCSD(T)": 0.27, "ωB97M-V": 0.65, "ωB97M(2)": 0.8}}}, "doses": [{"dose": "WF6", "sum": "WF6(g) → W(s) + 6 F*", "steps": [{"step": "WF6(g) → WF6*", "rev-vdW-DF2": [-1.14, 0.0, 3.7, 3.6, 3.6], "r²SCAN+rVV10": [-1.62, 0.0, 3.7, 3.6, 3.6], "optB88-vdW": [-1.32, 0.0, 3.7, 3.6, 3.6], "RPBE": [-0.17, 0.0, 2.7, 2.5, 2.5]}, {"step": "WF6* → WF5* + F*", "rev-vdW-DF2": [-1.99, 0.0, 13.0, 13.1, 13.1], "r²SCAN+rVV10": [-2.14, 0.0, 13.0, 13.1, 13.1], "optB88-vdW": [-1.86, 0.0, 13.0, 13.1, 13.1], "RPBE": [-1.49, 0.0, 12.4, 12.1, 12.0], "bonds_at_the_saddle": "W–F 2.18 Å", "log10_prefactor": 13.1}, {"step": "WF5* → WF4* + F*", "rev-vdW-DF2": [-0.54, 0.29, 9.2, 9.8, 10.1], "r²SCAN+rVV10": [-0.55, 0.28, 9.3, 9.9, 10.2], "optB88-vdW": [-0.55, 0.28, 9.3, 9.9, 10.2], "RPBE": [-0.55, 0.35, 8.5, 9.2, 9.6], "bonds_at_the_saddle": "W–F 2.09 Å", "log10_prefactor": 12.3}, {"step": "WF4* → WF3* + F*", "rev-vdW-DF2": [-0.26, 0.67, 5.8, 7.1, 7.9], "r²SCAN+rVV10": [-0.26, 0.74, 5.1, 6.5, 7.4], "optB88-vdW": [-0.24, 0.67, 5.8, 7.1, 7.9], "RPBE": [-0.27, 0.73, 5.3, 6.6, 7.5], "bonds_at_the_saddle": "W–F 2.48 Å", "log10_prefactor": 13.0}, {"step": "WF3* → WF2* + F*", "rev-vdW-DF2": [-0.03, 0.67, 6.2, 7.4, 8.3], "r²SCAN+rVV10": [-0.02, 0.72, 5.6, 6.9, 7.9], "optB88-vdW": [-0.03, 0.66, 6.3, 7.5, 8.4], "RPBE": [0.12, 0.59, 7.0, 8.1, 8.8], "bonds_at_the_saddle": "W–F 2.92 Å", "log10_prefactor": 13.3}, {"step": "WF2* → WF* + F*", "rev-vdW-DF2": [0.23, 0.71, 5.9, 7.2, 8.1], "r²SCAN+rVV10": [0.23, 0.79, 5.0, 6.5, 7.5], "optB88-vdW": [0.23, 0.71, 5.9, 7.2, 8.2], "RPBE": [0.08, 0.51, 8.1, 9.0, 9.7], "bonds_at_the_saddle": "W–F 2.59 Å", "log10_prefactor": 13.5}, {"step": "WF* → W* + F*", "rev-vdW-DF2": [0.62, 0.96, 2.4, 4.1, 5.4], "r²SCAN+rVV10": [0.65, 1.06, 1.3, 3.2, 4.6], "optB88-vdW": [0.61, 0.93, 2.6, 4.4, 5.6], "RPBE": [0.86, 1.13, 0.5, 2.6, 4.1], "bonds_at_the_saddle": "W–F 3.23 Å", "log10_prefactor": 12.5}, {"step": "W* → W(s)", "reaction_energy_eV": {"rev-vdW-DF2": -1.3, "r²SCAN+rVV10": -1.36, "optB88-vdW": -1.22, "RPBE": -1.2}}]}, {"dose": "N2H4", "sum": "3/2 N2H4(g) + 6 F* → 3/2 N2(g) + 6 HF(g)", "steps": [{"step": "N2H4(g) → N2H4*", "times": "3/2", "rev-vdW-DF2": [-1.85, 0.0, 5.2, 5.1, 5.1], "r²SCAN+rVV10": [-2.04, 0.0, 5.2, 5.1, 5.1], "optB88-vdW": [-1.8, 0.0, 5.2, 5.1, 5.1], "RPBE": [-1.03, 0.0, 5.2, 5.1, 5.1]}, {"step": "N2H4* → NH2NH* + H*", "times": "3/2", "rev-vdW-DF2": [-1.33, 0.58, 8.9, 9.6, 10.2], "r²SCAN+rVV10": [-1.48, 0.61, 8.6, 9.4, 10.0], "optB88-vdW": [-1.3, 0.62, 8.4, 9.3, 9.9], "RPBE": [-1.22, 0.62, 8.4, 9.3, 9.9], "bonds_at_the_saddle": "N–H 1.39 Å", "log10_prefactor": 14.8}, {"step": "NH2NH* → NH2* + NH*", "times": "3/2", "rev-vdW-DF2": [-2.41, 0.39, 10.3, 10.9, 11.3], "r²SCAN+rVV10": [-2.59, 0.45, 9.6, 10.3, 10.8], "optB88-vdW": [-2.43, 0.35, 10.7, 11.2, 11.6], "RPBE": [-2.35, 0.38, 10.3, 10.9, 11.4], "bonds_at_the_saddle": "N–N 1.87 Å", "log10_prefactor": 14.3}, {"step": "NH2* → NH* + H*", "times": "3/2", "rev-vdW-DF2": [-0.98, 0.58, 9.0, 9.8, 10.3], "r²SCAN+rVV10": [-1.17, 0.51, 9.7, 10.3, 10.8], "optB88-vdW": [-0.92, 0.66, 8.1, 9.0, 9.7], "RPBE": [-0.89, 0.66, 8.2, 9.1, 9.7], "bonds_at_the_saddle": "N–H 1.23 Å", "log10_prefactor": 14.8}, {"step": "NH* → H* + N*", "times": "3", "rev-vdW-DF2": [-0.22, 1.24, 1.7, 3.7, 5.2], "r²SCAN+rVV10": [-0.34, 1.28, 1.3, 3.4, 4.9], "optB88-vdW": [-0.2, 1.29, 1.2, 3.3, 4.8], "RPBE": [-0.24, 1.24, 1.7, 3.7, 5.2], "bonds_at_the_saddle": "N–H 1.36 Å", "log10_prefactor": 14.7}, {"step": "F* + H* → HF*", "times": "6", "rev-vdW-DF2": [1.61, 1.69, -4.2, -1.1, 1.1], "r²SCAN+rVV10": [1.81, 1.89, -6.3, -2.8, -0.4], "optB88-vdW": [1.64, 1.74, -4.6, -1.5, 0.8], "RPBE": [1.44, 1.58, -3.0, -0.1, 2.0], "bonds_at_the_saddle": "F–H 1.15 Å", "log10_prefactor": 13.8}, {"step": "HF* → HF(g)", "times": "6", "rev-vdW-DF2": [0.31, 0.31, 11.0, 11.5, 11.8], "r²SCAN+rVV10": [0.41, 0.41, 9.9, 10.6, 11.1], "optB88-vdW": [0.31, 0.31, 11.0, 11.5, 11.8], "RPBE": [0.04, 0.04, 13.0, 13.1, 13.1], "log10_prefactor": 14.2}, {"step": "2 N* → N2*", "times": "3/2", "rev-vdW-DF2": [2.17, 2.52, -13.3, -8.6, -5.3], "r²SCAN+rVV10": [2.31, 2.74, -15.6, -10.6, -7.0], "optB88-vdW": [2.24, 2.54, -13.4, -8.8, -5.5], "RPBE": [2.15, 2.49, -12.9, -8.3, -5.1], "bonds_at_the_saddle": "N–N 1.79 Å", "log10_prefactor": 13.5}, {"step": "N2* → N2(g)", "times": "3/2", "rev-vdW-DF2": [1.7, 1.7, -1.6, 1.5, 3.6], "r²SCAN+rVV10": [2.02, 2.02, -5.1, -1.4, 1.2], "optB88-vdW": [1.55, 1.55, 0.0, 2.8, 4.8], "RPBE": [0.9, 0.9, 6.9, 8.5, 9.7], "log10_prefactor": 16.4}]}]}, "competing_reactions": {"fastest_steps_of_each_reactant_and_ligand": {"WF6*": [{"step": "WF6* → WF5* + F*", "values": "as above"}, {"step": "WF6* + H* → WF5* + HF*", "note": "Its top isn't a converged saddle, but is held where a learned potential's was. In DFT further bonds parted beyond its top.", "rev-vdW-DF2": [-0.37, 4.4, 5.8, 6.9], "r²SCAN+rVV10": [-0.33, 0.83, 3.8, 5.4, 6.5], "optB88-vdW": [-0.22, 4.4, 5.9, 6.9], "RPBE": [-0.05, 0.65, 5.7, 6.9, 7.8], "log10_prefactor": 12.6}, {"step": "WF6* → WF6(g)", "rev-vdW-DF2": [1.14, 1.14, 3.7, 5.6, 7.0], "r²SCAN+rVV10": [1.62, 1.62, -1.5, 1.4, 3.4], "optB88-vdW": [1.32, 1.32, 1.8, 4.1, 5.7], "RPBE": [0.17, 0.17, 13.0, 13.1, 13.1], "log10_prefactor": 15.7}], "N2H4*": [{"step": "N2H4* → 2 NH2*", "rev-vdW-DF2": [-2.76, 0.25, 11.4, 11.7, 12.0], "r²SCAN+rVV10": [-2.91, 0.36, 10.2, 10.8, 11.2], "optB88-vdW": [-2.8, 0.21, 11.8, 12.1, 12.3], "RPBE": [-2.68, 0.26, 11.3, 11.7, 12.0], "bonds_at_the_saddle": "N–N 1.78 Å", "log10_prefactor": 13.9}, {"step": "N2H4* → NH2NH* + H*", "values": "as above"}, {"step": "N2H4* + F* → NH2NH* + HF*", "rev-vdW-DF2": [0.28, 0.8, 5.9, 7.2, 8.2], "r²SCAN+rVV10": [0.33, 0.9, 4.7, 6.3, 7.4], "optB88-vdW": [0.34, 0.82, 5.6, 7.1, 8.1], "RPBE": [0.22, 0.68, 7.1, 8.3, 9.1], "bonds_at_the_saddle": "N–H 1.92 Å, H–F 0.97 Å", "log10_prefactor": 14.2}, {"step": "N2H4* → N2H4(g)", "rev-vdW-DF2": [1.85, 1.85, -1.6, 1.6, 3.9], "r²SCAN+rVV10": [2.04, 2.04, -3.6, 0.0, 2.5], "optB88-vdW": [1.8, 1.8, -1.1, 2.0, 4.2], "RPBE": [1.03, 1.03, 7.1, 8.8, 10.0], "log10_prefactor": 17.9}]}, "the_precursor_alone": {"about": "One dose and purge of the precursor on the clean face at 400 °C, in rev-vdW-DF2's simulation.", "gases_given_off_less_taken_up_per_nm2": {"WF6(g)": -2.4, "WF5(g)": 0.21}, "left_on_each_nm2": {"F*": 13}, "doubt": "For its gases to leave at 400 °C, the model's crowding has to weaken their binding: WF5's by at least 1.1 eV. On a real face they may stay, or react in another way.", "one_of_its_routes": "WF6(g) → W(s) + 6 F*", "steps": [{"step": "WF6(g) → WF6*", "values": "as above"}, {"step": "WF6* → WF5* + F*", "values": "as above"}, {"step": "WF5* → WF4* + F*", "values": "as above"}, {"step": "WF4* → WF3* + F*", "values": "as above"}, {"step": "WF3* → WF2* + F*", "values": "as above"}, {"step": "WF2* → WF* + F*", "values": "as above"}, {"step": "WF* → W* + F*", "values": "as above"}, {"step": "W* → W(s)", "values": "as above"}]}, "by_thermodynamics": {"about": "Each reactant's most favourable overall reaction by itself or with the film, whatever its rate, among the calculated solids and this network's gases, by rev-vdW-DF2's free energy at 300 °C.", "WF6": "none", "N2H4": {"reaction": "4 W(s) + N2H4(g) → 2 W2N(s) + 2 H2(g)", "electronic energy, and free energy at 200, 300 and 400 °C with each gas at 1 bar, in eV": {"rev-vdW-DF2": [-1.82, -2.67, -2.75, -2.83], "r²SCAN+rVV10": [-1.61, -2.46, -2.54, -2.63], "optB88-vdW": [-1.96, -2.81, -2.89, -2.97], "RPBE": [-0.59, -1.44, -1.52, -1.6]}, "agreement": "The functionals agree on the sign at 300 °C, where they differ by up to 1.37 eV, or 56% of its mean size."}}, "decomposition_in_the_gas": {"method": "Single points in Gaussian bases in our DFT code, on PBE0-D3(BJ) structures, for the single steps that a search with the learned potential OrbMol-v2 found likeliest. Saddles have transition-state theory's rates, and bonds that break without one a ceiling, from rejoining at every collision. The rates are for 10 Pa of the vapour in 100 Pa of N2, and are forward ones alone, so less is lost where the products rejoin. Surfaces, chains and routes of several steps aren't counted, and can be far faster. Against 5 measured rates of silanes' and aluminium alkyls' eliminations at high pressure, the rates were off by a mean factor of 18.1 in ωB97M-V, 19.8 in PBE0-D3(BJ) and 86.0 in r²SCAN-D4. As free-energy barriers, in ωB97M-V, 8 differences between them of over 0.2 eV (0.68 on average) were 29% off, and 100% had the right sign. So ωB97M-V missed our pass mark (tenfold, with differences under 50% off and 85% right in sign). No transition metal's rate was checked, nor the slowing at low pressure. These rates aren't in the simulation.", "WF6": {"fastest_at_400_°C": "WF6 → WF5 + F", "log10 of a ceiling on the calculated channels' forward rate per second at 200, 300 and 400 °C": {"ωB97M-V": [-33.5, -24.4, -18.0], "PBE0-D3(BJ)": [-33.9, -24.7, -18.2], "r²SCAN-D4": [-38.8, -28.7, -21.6], "ωB97M(2)": [-34.9, -25.5, -18.9], "CCSD(T)": [-35.2, -25.7, -19.1]}}, "N2H4": {"fastest_at_400_°C": "N2H4 → 2 NH2", "doubts": ["The total lacks N2H4 → NHNH + H2, which has no rate but may be faster."], "log10 of a ceiling on the calculated channels' forward rate per second at 200, 300 and 400 °C": {"ωB97M-V": [-16.7, -11.6, -8.0], "PBE0-D3(BJ)": [-16.1, -11.1, -7.6], "r²SCAN-D4": [-13.5, -9.0, -5.9], "ωB97M(2)": [-16.8, -11.7, -8.1], "CCSD(T)": [-15.6, -10.7, -7.3]}}}}, "simulated_growth": {"about": "Simulated every 25 °C. Growth is the metal's atoms a nm² in the last cycle, and counts from 0.15. It's unlimited, as in chemical vapour deposition, if it's over 30 or if a dose of the precursor by itself still deposits over a quarter as much after 200 to 1,900 s of it, on the shared steps, which lack any traps or routes that this cycle's add. That deposit may then still be changing, by tenfold or more. What one reactant deposits otherwise is named at about that share, and etching is a net loss of the metal. Such rates assume an endless supply of gas. Self-limited growth needn't be saturated, since the cycle may clear the residues that stop a reactant by itself. A window is where growth is self-limited, the metal's share of the deposit is within 9 at.% of the film's, the precursor doesn't go on depositing with its residues, and no foreign solid is named. One is named only if it's favoured at the end of every dose (in unlimited growth, of the precursor's), among the elements and the incomplete set of compounds, nearly all binary, that were calculated. The face also has to hold over one atom a nm² of each of its foreign elements, even if only in whole ligands, so a solid may be favoured within a window too. Of several, the one that gains most for each of its atoms is named, though another may be more stable. All four functionals put every checked deposition from a halide, a carbonyl or RuO4 too far uphill, by about half of its enthalpy's mean size, so a lack of growth, or etching, may be false even where they agree.", "doubt": "Up to 400 °C the film is etched as WF5 in only some functionals (350 to 400 °C in RPBE), so that may be their error. Near or below the simulated amounts of NH* and N*, DFT's layers rebuild the face or react, so their saturation is unsure, and a real face may go on reacting. Whether rev-vdW-DF2 has a window rests on which adsorbates are assumed to crowd each other.", "rev-vdW-DF2": {"outcomes": {"50 to 325 °C": "no growth of W, with solid W2N favoured", "350 to 550 °C": "self-limited growth", "575 to 650 °C": "etching"}, "°C": [100, 150, 200, 250, 300, 350, 400], "W in a cycle": [0, 0, 0, 0, 0.044, 0.29, 0.93], "W from the precursor alone": [0, 0, 0, 0.028, 0.01, 0, 0], "at_325_°C_where_the_cycles_give_no_growth": {"left_on_each_nm2": {"F*": 13, "N*": 11}, "most_limiting_step": "F* + H* → HF*, in the dose and purge of N2H4. Its barrier on the bare face is 1.69 eV. Made ten times faster both ways, it raises the growth a few cycles later from 0.13 to 0.44, the most of 19 tried that pile up no residue. Over the last 20 of 200 more cycles the mean growth is 0.44 with that haste, and 0.13 without."}}, "r²SCAN+rVV10": {"outcomes": {"50 to 350 °C": "no growth of W, with solid W2N favoured", "375 °C": "no growth of W", "400 to 650 °C": "self-limited growth"}, "°C": [100, 150, 200, 250, 300, 350, 400], "W in a cycle": [0, 0, 0, 0, 0.005, 0.05, 0.27], "W from the precursor alone": [0, 0, 0, 0, 0.016, 0, 0], "at_375_°C_where_the_cycles_give_no_growth": {"left_on_each_nm2": {"F*": 13, "N*": 12}, "most_limiting_step": "F* + H* → HF*, in the dose and purge of N2H4. Its barrier on the bare face is 1.89 eV. Made ten times faster both ways, it raises the growth a few cycles later from 0.13 to 0.37, the most of 17 tried that pile up no residue. Over the last 20 of 200 more cycles the mean growth is 0.37 with that haste, and 0.13 without."}}, "optB88-vdW": {"outcomes": {"50 to 325 °C": "no growth of W, with solid W2N favoured", "350 °C": "no growth of W", "375 to 525 °C": "self-limited growth", "550 to 650 °C": "etching"}, "°C": [100, 150, 200, 250, 300, 350, 400], "W in a cycle": [0, 0, 0, 0, 0.0078, 0.067, 0.35], "W from the precursor alone": [0, 0, 0, 0.028, 0, 0, 0], "at_350_°C_where_the_cycles_give_no_growth": {"left_on_each_nm2": {"F*": 12, "N*": 8.8}, "most_limiting_step": "F* + H* → HF*, in the dose and purge of N2H4. Its barrier on the bare face is 1.74 eV. Made ten times faster both ways, it raises the growth a few cycles later from 0.067 to 0.27, the most of 22 tried that pile up no residue. Over the last 20 of 200 more cycles the mean growth is 0.27 with that haste, and 0.067 without."}}, "RPBE": {"outcomes": {"50 to 325 °C": "no growth of W", "350 to 650 °C": "etching"}, "°C": [100, 150, 200, 250, 300, 350, 400], "W in a cycle": [0, 0, 0, 0, -0.028, -0.19, -0.92], "W from the precursor alone": [0, 0, 0.0093, 0.0079, -0.041, -0.28, -1.3], "at_325_°C_where_the_cycles_give_no_growth": {"left_on_each_nm2": {"F*": 8.9, "N*": 8.3, "WF3*": 0.17}}}, "rev-vdW-DF2, if every adsorbate crowds every other": {"50 to 125 °C": "no growth of W", "150 to 325 °C": "no growth of W, with solid W2N favoured", "350 to 400 °C": "no growth of W", "425 to 550 °C": "self-limited growth", "575 to 650 °C": "etching"}, "rev-vdW-DF2, if a metal atom can join or leave the film with one halogen, as at a kink": {"50 to 300 °C": "no growth of W, with solid W2N favoured", "325 °C": "self-limited growth, with solid W2N favoured", "350 to 550 °C": "self-limited growth", "575 to 650 °C": "etching"}}, "one_simulated_cycle": {"about": "Cycle 5 of rev-vdW-DF2's simulation at 375 °C, on each nm². Only the largest amounts are given.", "doses": [{"dose": "WF6", "gases_given_off_less_taken_up": {"WF6(g)": -0.65, "N2(g)": 0.12, "WF5(g)": 0.091}, "left_after_its_purge": {"F*": 13, "N*": 8.4}}, {"dose": "N2H4", "gases_given_off_less_taken_up": {"H2(g)": 50, "N2H4(g)": -26, "N2(g)": 26, "HF(g)": 3.4}, "left_after_its_purge": {"F*": 9.8, "N*": 8.6}}]}, "simulated_window_up_to_400_°C": {"rev-vdW-DF2": "350 to 400 °C", "r²SCAN+rVV10": "400 °C", "optB88-vdW": "375 to 400 °C", "RPBE": "none", "agreement": "The functionals disagree on whether there is one.", "rev-vdW-DF2, if every adsorbate crowds every other": "none", "rev-vdW-DF2, if a metal atom can join or leave the film with one halogen, as at a kink": "350 to 400 °C", "solids_within_a_cycle": "At 375 °C rev-vdW-DF2 favours solid W2N after N2H4, by 0.07 eV an atom. The model keeps such atoms on top, for another dose to remove, so a real film may be less pure, or that solid."}}